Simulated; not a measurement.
{"formula": "Ca3(PO4)2", "space_group": "R-3m", "property": "relaxed structure and formation energy", "method": {"name": "r²SCAN", "program": "dft", "known_error": "On oxides and halides in our tests, it missed measured formation enthalpies by 0.07 eV per atom and volumes by 1% on average. Its competing phases and elements may have used any of our builds. Put on one zero, their energies agreed within 0.13 meV per atom in nine of ten, but about one magnetic run in fifty ended in another state."}, "notes": ["A learned potential took the relaxation's first steps, and DFT finished it. No distortion of lower symmetry was looked for, except any that an order of spins or orbitals brings, so the crystal may be unstable against one.", "The hull is built from a list of measured and predicted phases of these elements, in the same method. Most of those were relaxed by a learned potential and then loosely by DFT, which in a few left the potential's cell as it was.", "A label such as Ca1 counts that element's sites, in the structure's order.", "The measured crystal that matches it was made under high pressure, and may be only metastable at normal pressure.", "The formation energy is relative to fcc Ca, black P (measured enthalpies usually start from red P or else from white P, which lies higher) and O₂ molecules.", "A real form can lie above another if it is made at high pressure or temperature. DFT can also misrank two forms, as r²SCAN puts rutile above anatase, and hcp Co above bcc.", "The gap in r²SCAN is typically 20 to 30% too narrow, by our tests."], "values": {"formation_energy_eV_per_atom": -3.124, "energy_above_hull_meV_per_atom": 15, "cohesive_energy_eV_per_atom": 5.87, "band_gap_eV": 6.3, "gap_is_direct": true, "least_direct_gap_eV": 6.3, "density_g_per_cm3": 3.48, "volume_Å3_per_atom": 11.39, "magnetic_order": "none", "dimensions_of_bonding": 3, "is_polar": false, "nearest_neighbours_Å": {"P–O": 1.52, "Ca–O": 2.24}, "neighbours": {"Ca1": "12 O (6 at 2.43 and 6 at 3.03 Å) [distorted CaO₁₂ icosahedron]", "Ca2": "10 O (1 at 2.24, 3 at 2.49 and 6 at 2.68 Å)", "P": "4 O (1 at 1.52 and 3 at 1.55 Å)", "O1": "1 P at 1.52 Å and 4 Ca (1 at 2.24 and 3 at 3.03 Å)", "O2": "1 P at 1.55 Å and 4 Ca (1 at 2.43, 1 at 2.49 and 2 at 2.68 Å)"}, "shortest_distances_of_other_pairs_Å": {"Ca–P": 3.22, "Ca–Ca": 3.32}, "lowest_mixture_of_other_formulas": [{"formula": "Ca10O(PO4)6", "space_group": "P-6", "share_of_atoms": 0.788, "formation_energy_eV_per_atom": -3.139, "structure_is_from": "the Materials Project"}, {"formula": "Ca2P2O7", "space_group": "P4_1", "share_of_atoms": 0.211, "formation_energy_eV_per_atom": -3.003}], "energy_above_that_mixture_meV_per_atom": -13}, "measured": ["Measured at an unlisted temperature: a = 5.249 Å and c = 18.674 Å (Sugiyama and Tokonami, Physics and Chemistry of Minerals, 1987; COD 9005865). That crystal was made under high pressure. The relaxed volume is 0.3% smaller. In the measured cell, the relaxed fractional coordinates put every atom within 0.02 Å of its measured place.", "The measured bulk modulus is 100.2 GPa, at 300 K, by x-ray diffraction under pressure, on a powder (Zhai et al., American Mineralogist, 2009).", "The measured highest Raman-active phonon that isn't an LO mode is 1095 cm⁻¹, by Raman spectroscopy (quoted by Zhai et al., Solid State Communications, 2011).", "The measured refractive index is 1.706, for light polarised along c, by the immersion method, on small synthetic crystals (Xie et al., European Journal of Mineralogy, 2003).", "The measured refractive index is 1.701, for light polarised in the basal plane, by the immersion method, on small synthetic crystals (Xie et al., European Journal of Mineralogy, 2003).", "Measured on Ca3(PO4)2 (phase not stated): cohesive energy 7278 kJ/mol (298 K, enthalpy of atomisation at 298.15 K).", "Measured: density 3.447 g/cm³ (γ (tuite), polycrystal, natural mineral, X-ray density for ideal composition, synchrotron X-ray diffraction).", "Measured: density 3.452 g/cm³ (γ (tuite structure), synthetic, X-ray density, powder X-ray diffraction).", "Measured: density 3.462 g/cm³ (γ (tuite structure), synthetic, directly measured density).", "Measured on Ca3(PO4)2 (phase not stated): formation enthalpy -989 kcal/mol (298 K).", "Measured on Ca3(PO4)2 (beta, R3c): formation enthalpy -4120.8 kJ/mol (298.15 K).", "Measured on Ca3(PO4)2 (β, R3c): formation enthalpy -4120.8 kJ/mol (single crystal, 298 K).", "Measured: volume 11.42 Å³/atom (diffraction)."], "structure": {"cell": {"a": 5.245, "c": 18.638}, "sites": [["Ca", "3a", 0, 0, 0], ["Ca", "6c", 0, 0, 0.2032], ["P", "6c", 0, 0, 0.4051], ["O", "6c", 0, 0, 0.3233], ["O", "18h", 0.1602, 0.8398, 0.567]], "relaxed_in": "r²SCAN", "before_relaxation": {"source": "a measured one from the Crystallography Open Database", "space_group": "R-3m", "cell": {"a": 5.249, "c": 18.674}, "sites": [["Ca", "3a", 0, 0, 0], ["Ca", "6c", 0, 0, 0.2036], ["P", "6c", 0, 0, 0.4052], ["O", "6c", 0, 0, 0.3235], ["O", "18h", 0.1591, 0.8409, 0.5673]]}}, "notes_on_the_results": {"notes": ["Through its 12 O, Ca1 shares faces with 8 Ca, and edges with 6 Ca and 6 P. Through its 10 O, Ca2 shares faces with 7 Ca, edges with 3 P, and corners with 6 Ca and 4 P. Through its 4 O, P shares edges with 6 Ca, and corners with 4 Ca.", "The crystal lies 15 meV per atom above another structure of this formula, one from the Materials Project in space group R3. That structure has a formation energy of −3.138 eV per atom and 12.9 Å³ per atom, and is listed with 91 atoms in its primitive cell. On its own mesh of k-points, that structure's gap is 5.9 eV in r²SCAN.", "The relaxed crystal is itself among the listed phases, one from the Materials Project, and the Materials Project or the COD lists a sample in its space group.", "No moments survive from a start with parallel spins.", "The band gap is direct, at the zone-boundary point k = (0, 0, 1.5). Here k is in the reciprocal axes of the conventional cell."]}, "run_times": {"relaxation_and_ground_state": ["r²SCAN single point, 2 runs (13 atoms): 7 s (245 k-points) and 9 s (108 k-points, spin-polarised) on 4 vCPUs (AMD EPYC).", "r²SCAN relaxation (13 atoms, 108 k-points, 5 steps): 9 s on 4 vCPUs (AMD EPYC).", "r²SCAN single point with band energies, 3 runs (13 atoms, 108 k-points): from 6 s (bands at 12 k-points) to 14 s (bands at 62 k-points) on 4 vCPUs (AMD EPYC), summing to 27 s.", "Together these used 3.5 vCPU-minutes."]}}